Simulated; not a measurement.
{"formula": "KAmBr3", "space_group": "Cmcm", "property": "magnetic ground state among collinear orders", "method": {"name": "r²SCAN+rVV10", "program": "dft", "known_error": "On compounds of Ce, Yb and the actinides in our tests, it told rightly whether a magnet has a net moment or is an antiferromagnet in 29 of 41, and gave moments to 30 of 43 that have no magnetic order."}, "notes": ["The moments are spins alone, and a site's is that within a sphere whose radius is about 0.4 of its atom's shortest bond.", "The values with spin–orbit coupling rest on a further run, with no atom moved and the spins started along c. All the others leave it out.", "Nearly all the compounds of Am from which the hull is built are copies of like elements' compounds, so a missing competing phase is likelier than usual.", "In our tests against measurement, r²SCAN bound trivalent americium too weakly, by about 0.8 eV for each Am atom, and tetravalent by 0.4. So it can make americium divalent where it really isn't.", "r²SCAN puts the filled 5f levels of americium too high and the empty ones too low, so the real gap may be much wider than r²SCAN's, as it was by 1.5 to 2 eV in our tests of three dioxides.", "The ground state's two gaps alone don't show whether spin–orbit coupling has inverted the bands.", "With spin–orbit coupling a gap in r²SCAN+rVV10 is usually too narrow, unless the bands are inverted, so it needn't be nearer the real one than the gap without."], "caution": "Some of these results are doubtful; see the notes after them.", "structure": {"cell": {"a": 4.336, "b": 14.121, "c": 10.991}, "sites": [["K", "4c", 0, 0.2505, 0.25], ["Am", "4a", 0, 0, 0], ["Br", "4c", 0, 0.9198, 0.25], ["Br", "8f", 0, 0.3595, 0.5624]], "relaxed_in": "r²SCAN+rVV10", "starting_structure": "a guess, made by putting other elements into another crystal's structure, with its cell estimated from like compounds, by learned potentials and a fit to DFT's volumes"}, "values": {"magnetic_order": "ferromagnetic", "kind_of_order_is_decided_in_this_method": false, "net_moment_μB_per_formula_unit": 7.0, "magnetisation_T": 0.48, "site_moments_μB": {"Am": 6.61}, "with_spin_orbit": {"sizes_of_spin_moments_μB": {"Am": 6.44}, "net_spin_moment_μB_per_formula_unit": 6.87}, "without_it_on_the_same_k_points": {"sizes_of_spin_moments_μB": {"Am": 6.61}, "net_spin_moment_μB_per_formula_unit": 7.0}, "list_of_orders": [{"order": "parallel spins", "energy_meV_per_magnetic_atom": 0}, {"order": "spins opposed in none of the Am–Am pairs at 4.34 Å, none at 5.50 Å and all at 7.39 Å", "energy_meV_per_magnetic_atom": 0.3}, {"order": "spins opposed in none of the Am–Am pairs at 4.34 Å, half at 5.50 Å and none at 7.39 Å", "energy_meV_per_magnetic_atom": 2.1}, {"order": "spins opposed in none of the Am–Am pairs at 4.34 Å, half at 5.50 Å and all at 7.39 Å", "energy_meV_per_magnetic_atom": 2.3}, {"order": "spins opposed in all of the Am–Am pairs at 4.34 Å, none at 5.50 Å and half at 7.39 Å", "energy_meV_per_magnetic_atom": 11.9}]}, "ground_state": {"method": "r²SCAN+rVV10", "program": "dft", "energy_above_hull_meV_per_atom": 35}, "notes_on_the_results": {"notes": ["By their coarse meshes of k-points, the list's energies can be several meV off.", "The magnetic order is undecided, since the lowest states are too close to rank with confidence. One of them has opposed spins and no net moment, and the values are for another.", "This is the lowest state found from ten collinear starts. The list's distances and energies, per Am, are from rougher runs with fewer k-points, on the structure relaxed from parallel spins. With the full k-points, and relaxed only where that promised a gain, the best other state lies 0.3 meV per Am higher. The gap depends on the order: in r²SCAN+rVV10 and on the same k-points, another state, with opposed spins and no net moment, has a gap that is 0.12 eV wider. In the rougher runs, an opposed order at +2.3 meV per Am has a gap in r²SCAN+rVV10 that is 0.18 eV wider than parallel spins'. The list leaves out further states, from +4.1 up."]}}